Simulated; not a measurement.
{"formula": "La21Cr8Sn7C12", "space_group": "R3m", "property": "Mössbauer parameters", "of": {"nucleus": "119Sn"}, "method": {"name": "r²SCAN", "program": "dft", "known_error": "In our tests its isomer shifts missed 27 measured ones by 0.12 mm/s on average, and its splittings were typically a quarter off, and too large for tin(II)."}, "notes": ["The parameters are for atoms at rest. Velocities are for the γ ray of 23.87 keV. The splitting has the sign of eQVzz, for the excited level's tabulated quadrupole moment Q of −132 mb (Stone, IAEA, INDC(NDS)-0833, 2021). A site's number counts its element's sites in the structure's order.", "The hyperfine field rests on the calculated magnetic order, leaves out its orbital and dipolar parts, and isn't given as a value. At Sb in Pd₂MnSb it was 15% too large (Phys. Rev. C 13, OSTI 7362589).", "The isomer shift is against CaSnO₃ or SnO₂, from the density at the nucleus by a straight line that is fitted to the measured shifts of 27 sites. How well it ranks similar crystals hasn't been tested.", "Spin–orbit coupling is left out, which can move the gradients at and beside Sn. In our tests it moved some heavy elements' by next to nothing, and Bi's in Bi₂Se₃ by over half.", "The gradients are those of the magnetic state, whose order, uneven filling of the orbitals or slight distortion can give a site a gradient or an asymmetry that the structure's symmetry forbids.", "The remaining notes are on the crystal's structure and ground state.", "r²SCAN can give a metal moments that are too large, or that the real one lacks, and can choose the wrong order."], "structure": {"cell": {"a": 11.781, "c": 28.923}, "sites": [["La", "3a", 0, 0, 0], ["La", "3a", 0, 0, 0.1331], ["La", "3a", 0, 0, 0.2669], ["La", "9b", 0.1115, 0.8885, 0.5206], ["La", "9b", 0.1553, 0.8447, 0.845], ["La", "9b", 0.1795, 0.8205, 0.0887], ["La", "9b", 0.2199, 0.7801, 0.4134], ["La", "18c", 0.0039, 0.3334, 0.9669], ["Cr", "3a", 0, 0, 0.4352], ["Cr", "3a", 0, 0, 0.8271], ["Cr", "9b", 0.0753, 0.9247, 0.3649], ["Cr", "9b", 0.2581, 0.7419, 0.5693], ["Sn", "3a", 0, 0, 0.6346], ["Sn", "9b", 0.1394, 0.8606, 0.2033], ["Sn", "9b", 0.194, 0.806, 0.7309], ["C", "9b", 0.0943, 0.9057, 0.4329], ["C", "9b", 0.0947, 0.9053, 0.9311], ["C", "9b", 0.2383, 0.7617, 0.5035], ["C", "9b", 0.2401, 0.7599, 0.001]], "relaxed_in": "r²SCAN", "starting_structure": "a guess, made by putting other elements into another crystal's structure, and relaxing or resizing it with learned potentials"}, "values": {"sites": {"Sn1": {"isomer_shift_mm_per_s": 1.96, "quadrupole_splitting_mm_per_s": -0.06, "Vzz_1e21_V_per_m2": 0.77, "asymmetry": 0, "Vzz_axis": "along c", "contact_hyperfine_field_T": null}, "Sn2": {"isomer_shift_mm_per_s": 1.84, "quadrupole_splitting_mm_per_s": -0.12, "Vzz_1e21_V_per_m2": 1.46, "asymmetry": 0.12, "Vzz_axis": "towards a neighbouring La", "contact_hyperfine_field_T": null}, "Sn3": {"isomer_shift_mm_per_s": 1.84, "quadrupole_splitting_mm_per_s": -0.07, "Vzz_1e21_V_per_m2": 0.79, "asymmetry": 0.55, "Vzz_axis": "towards a neighbouring La", "contact_hyperfine_field_T": null}}, "mean_isomer_shift_mm_per_s": 1.86}, "ground_state": {"method": "r²SCAN", "program": "dft", "energy_above_hull_meV_per_atom": 0, "magnetic_order": "ferrimagnetic"}, "notes_on_the_results": {"notes": ["At Sn1 the calculation gives a contact hyperfine field of −0.1 T, counted as positive along the crystal's net spin moment.", "At Sn2 the calculation gives a contact hyperfine field of +1.2 T, counted as positive along the crystal's net spin moment.", "At Sn3 the calculation gives a contact hyperfine field of +0.4 T, counted as positive along the crystal's net spin moment.", "By Löwdin's projections, Sn1's valence shell holds 1.59 s and 3.33 p electrons, of which the p orbital along the axis of Vzz holds 1.10 electrons, and the two across it 1.11 each on average; Sn2's valence shell holds 1.39 s and 3.32 p electrons, of which the p orbital along the axis of Vzz holds 1.11 electrons, and the two across it 1.11 each on average; Sn3's valence shell holds 1.39 s and 3.32 p electrons, of which the p orbital along the axis of Vzz holds 1.11 electrons, and the two across it 1.10 each on average. These counts move charge from anions to cations, so they compare only between sites with like neighbours, and to about 0.03 electron. In our tests an imbalance of under 0.2 electron followed the gradient poorly. In a few test crystals an s electron was worth about +3.6 mm/s of shift, and a p electron −0.4.", "The remaining notes are on the crystal's structure and ground state.", "The crystal's relaxation began in space group Fm-3m with 48 atoms in the primitive cell, and didn't keep that symmetry."]}, "run_times": {"this_property": ["r²SCAN single point with electric field gradients, 2 runs (48 atoms, spin-polarised): 9.9 min (4×4×4 k-mesh) and 14 min (108 k-points) on 16 vCPUs (Intel Xeon).", "r²SCAN single point (48 atoms, 108 k-points, spin-polarised): 19 min on 16 vCPUs (Intel Xeon).", "Together these used 12 vCPU-hours."]}}